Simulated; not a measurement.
{"formula": "Sr3Sc(BO3)3", "space_group": "R-3", "property": "large polarons", "method": {"name": "r²SCAN, by Fröhlich's model and Feynman's solution of it, from the band masses, the Born charges and the vibrations at Γ", "program": "dft", "known_error": "In our tests on six simple semiconductors and halides, the electrons' coupling lay within 20% of the value that follows from measurements in five (listed by Devreese, arXiv:cond-mat/0004497) and was half of it in CuCl (whose measured phonon we took from memory), and holes, edges of d or f bands and compounds of Pb, Bi or Po weren't tested."}, "notes": ["Masses are in electron masses, at the polar phonons' energy from each band edge, and α is the Fröhlich coupling. The model leaves out short-range forces, which can trap a carrier whatever its α.", "Here k is in the reciprocal vectors of the cell that is given.", "The remaining notes are on the crystal's structure and ground state.", "The gap in r²SCAN is typically 20 to 30% too narrow, by our tests."], "caution": "Some of these results are doubtful; see the notes after them.", "values": {"electron_frohlich_coupling": null, "electron_polaron_binding_meV": null, "electron_polaron_mass_m_e": null, "hole_frohlich_coupling": 11.4, "hole_polaron_binding_meV": null, "hole_polaron_mass_m_e": null, "mean_longitudinal_polar_phonon_meV": 59}, "structure": {"cell": {"a": 12.119, "c": 9.193}, "sites": [["Sr", "18f", 0.0404, 0.4709, 0.3088], ["Sc", "3a", 0, 0, 0], ["Sc", "3b", 0, 0, 0.5], ["B", "18f", 0.0569, 0.1931, 0.2333], ["O", "18f", 0.006, 0.2646, 0.1857], ["O", "18f", 0.0338, 0.8788, 0.1394], ["O", "18f", 0.0526, 0.1645, 0.3799]], "relaxed_in": "r²SCAN", "starting_structure": "a measured one from the Crystallography Open Database"}, "ground_state": {"method": "r²SCAN", "program": "dft", "energy_above_hull_meV_per_atom": 0, "magnetic_order": "none"}, "notes_on_the_results": {"notes": ["ε∞ is 3.15 and ε₀ is 11.1, and 1/ε∞ − 1/ε₀, as a mean over directions, is 0.228. The longitudinal polar modes that screen most lie between 29 and 167 meV. One mean stands for them only roughly.", "Electrons, at Γ: the conductivity mass is 4.0, and α uses ⟨√m⟩² = 8.2, over 2 bands. Summed over the polar modes, α is 10.43, and with a mean phonon of 59 meV the length √(ħ/2mω) is 2.8 Å. The polaron is bound by 846 meV, and its mass is 500. The bands' mixing, which is left out, would make the polaron heavier. By direction and band, the masses run from about 3.8 to 16 or more, so one mass stands for them only roughly. The polaron's binding and mass are unsure, since so strongly coupled a carrier may well trap itself and hop, which a large polaron's model doesn't describe. None of these numbers for the electrons counts as a value, since their band is so far from a parabola that the fitted conductivity mass may be far too light, and since in r²SCAN another valley at the zone-boundary point k = (0.5, 0.5, 0), or a flat stretch of the band, lies within 0.05 eV of their edge, and the model leaves that out.", "Holes, at a point near k = (0.67, −0.56, 0.17): the conductivity mass is 6.4, and α uses ⟨√m⟩² = 9.8. Summed over the polar modes, α is 11.43, and with a mean phonon of 58 meV the length √(ħ/2mω) is 2.6 Å. The polaron is bound by 978 meV, and its mass is 3300. With the band's anisotropy, the coupling is taken to add to the polaron's mass as α = 13.68 would in a round band. By direction and band, the masses run from about 3.3 to 32 or more, so one mass stands for them only roughly. The polaron's binding and mass count as no value, since so strongly coupled a carrier may well trap itself and hop, which a large polaron's model doesn't describe."]}, "run_times": {"this_property": ["r²SCAN DFPT Γ-point phonons, permittivity and Born charges with their ground state (32 atoms, 3×3×3 k-mesh, further k-points of its own for the field's response): 46 s on 16 vCPUs (AMD EPYC).", "r²SCAN single point with band energies, 5 runs (32 atoms, 3×3×3 k-mesh): from 13 s (bands at 29 k-points) to 45 s (bands at 393 k-points) on 16 vCPUs (AMD EPYC), summing to 1.9 min.", "r²SCAN single point with band energies (32 atoms, 3×3×3 k-mesh, bands at 1 k-point): 13 s on 4 vCPUs (AMD EPYC).", "Together these used 43 vCPU-minutes."]}}